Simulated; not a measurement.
{"formula": "Ti2VIn", "space_group": "P4/mmm", "property": "plasma frequency and Fermi velocity", "method": {"name": "r²SCAN", "program": "The DFT code and BoltzTraP2 26.3.1", "known_error": "In our tests on 28 metals, its plasma frequencies missed the measured ones by 13% in the median and were mostly too high, most of all in the magnets Fe and FeSn, at 1.7 and 2.6 times the measured."}, "notes": ["BoltzTraP2 interpolated the bands from 360 irreducible k-points. The sums over the Fermi surface are at 300 K, without spin–orbit coupling. The plasma frequency is Drude's, unscreened. All electrons are taken to have one mean free path λ, which isn't calculated. Correlations that make electrons heavier are left out.", "These are the figures of the magnetic order that is given, and can change much with that order.", "The remaining notes are on the crystal's structure and ground state.", "r²SCAN can give a metal moments that are too large, or that the real one lacks, and can choose the wrong order."], "values": {"plasma_frequency_eV": 2.62, "rms_fermi_velocity_1e5_m_per_s": 2.6, "resistivity_times_mean_free_path_1e-16_ohm_m2": 20.8, "lowest_plasma_frequency_eV": 1.14, "highest_plasma_frequency_eV": 3.1, "resistivity_times_mean_free_path_along_best_axis_1e-16_ohm_m2": 15.3, "resistivity_times_mean_free_path_along_worst_axis_1e-16_ohm_m2": 75.5}, "structure": {"cell": {"a": 3.295, "c": 6.407}, "sites": [["Ti", "2g", 0, 0, 0.2175], ["V", "1c", 0.5, 0.5, 0], ["In", "1d", 0.5, 0.5, 0.5]], "relaxed_in": "r²SCAN", "starting_structure": "a calculated one from the Open Quantum Materials Database"}, "ground_state": {"method": "r²SCAN", "program": "dft", "energy_above_hull_meV_per_atom": 0, "magnetic_order": "antiferromagnetic"}, "notes_on_the_results": {"notes": ["The plasma frequency is 3.10 eV in the ab plane and 1.14 along c, with a root mean square of 2.62. On their own k-mesh, these sums have 0.68 states per eV and atom at the Fermi level.", "The resistivity times λ is 15.3 × 10⁻¹⁶ Ω m² in the ab plane and 75.5 along c, with a harmonic mean of 20.8."]}, "run_times": {"this_property": ["r²SCAN single point with band energies, 5 runs (8 atoms, 1,536 k-points, spin-polarised): from 19 s (bands at 70 k-points) to 29 s (bands at 320 k-points) on 16 vCPUs (AMD EPYC), summing to 2.0 min.", "BoltzTraP2, band interpolation and Boltzmann transport, 3 runs (8 atoms, 14 bands): from 4 s (70 irreducible k-points) to 5 s (360 irreducible k-points) on 4 vCPUs (AMD EPYC), summing to 13 s.", "Together these used 33 vCPU-minutes."]}}